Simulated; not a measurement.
{"molecule": "LaEt2(OH)", "what": "How diethyl(hydroxo)lanthanum ionises, takes up an electron and breaks into ions, in the gas", "formula": "C4H11LaO", "ligands": {"Et": "ethyl", "OH": "hydroxo"}, "about": "Each species is calculated as one molecule in vacuum, in its lowest form found. Molecules are chosen to fill series, and some have never been made.", "note": "LaEt2(OH) has 2 further La–C contacts at a bonding distance (2.91, 2.92 Å) and 2 further La–H contacts at a bonding distance (2.51 Å).", "series": ["The ions of MEt2(OH), in the gas", "The ions of La(OH)X2, in the gas", "The ions of LaEt2X, in the gas", "The ions of LaEt₃₋ₙ(OH)ₙ, in the gas", "Ions by the loss of Et from MEt2(OH), in the gas", "Ions by the loss of X from La(OH)X2, in the gas", "Ions by the loss of Et from LaEt2X, in the gas", "Ions by the loss of OH from MEt2(OH), in the gas", "Ions by the loss of OH from La(OH)X2, in the gas", "Ions by the loss of X from LaEt2X, in the gas"], "method": {"program": "PySCF 2.15.1, with density fitting. Our own code converges most of its orbitals, by direct minimisation, moves the atoms, and does some of its sums in a faster order.", "structures": "Relaxed in ωB97X-D3(BJ) and def2-TZVP (def2-SVP on C and H past 12 atoms), with core potentials beyond Kr, and with diffuse s and p functions for an anion. Differences of its forces gave the harmonic vibrations. Hirshfeld's charges and spins rest on spherical, spin-restricted Hartree–Fock atoms in their ground configurations, with fractional fillings.", "search": "A neutral's shapes, conformers and spins were searched with the learned potential OrbMol-v2, and then with DFT. Each ion was relaxed in its likely spins, first in def2-SVP, from the neutral's structure, from forms that the potential proposed and, with up to 8 atoms, from stretched and bent ones. It's the lowest form that any start reached, even if its bonds changed. Other isomers weren't searched for, and may lie lower.", "energies": "Differences of single points on those structures, with all electrons and scalar relativity (X2C), in x2c-TZVPPall with diffuse s, p and d functions (on H, x2c-TZVPall with a diffuse s). Each electronic state is the lowest found in ωB97X-D3(BJ), and the other methods start from it. Open shells are unrestricted, and so is a singlet where that was found to lower it. The main method is ωB97M-V, whose VV10 term is added after convergence, and B2GP-PLYP is a double hybrid. Each species has the spin that is lowest in ωB97M-V, unless all three other functionals put another lower. PBE0, and r²SCAN more so, tend to spread a hole or an extra electron too widely, which makes such ions too stable. An anion counts only if it holds its electron, in ωB97M-V and at its own structure, since the energy of one that doesn't depends on the basis.", "CCSD(T)": "On BHandHLYP's determinant of the same state, in x2c-QZVPPall with diffuse s to f functions (on H, x2c-TZVPPall with diffuse s and p). The empty orbitals are cut to the natural ones with fillings over about 10⁻⁴, and MP2 adds the rest. The valence is correlated, with the outer core of groups 1 to 12 and the filled d shell of groups 13 and 14. It isn't extrapolated to a complete basis.", "shared_terms": "Every method's value includes the same spin–orbit shift, from two-component X2C with Boettger's screening, in a split-valence basis, with 30% exact and 70% non-collinear Slater exchange, whose spin part is scaled where a transition metal's spin would otherwise change. In tests that scaling itself lowered a state by up to 0.14 eV (2% of an ionisation energy), and which states had it isn't recorded. The shift can also miss much of a degenerate level's lowering, which matters most in small radicals of heavy metals. Adiabatic values and thresholds are for 0 K, with the same unscaled zero-point energies. Vertical ones have none. An affinity is positive where the anion lies below the neutral.", "neutrals_whose_search_was_refined_in_PBE0-D3(BJ)_in_dft": ["LaEt2(OH)", "C2H5", "LaEt2", "OH"]}, "checks_against_measurements": ["On 24 measured vertical ionisation energies of transition metals' compounds (d⁰ and d¹⁰ halides and oxides, metallocenes and two carbonyls), ωB97M-V is off by a mean of 0.22 eV (2.3%), which passes the limit of 5% that was set beforehand, as do its trends. It had no case like this one, so this counts as unchecked.", "On 23 measured adiabatic ionisation energies of transition metals' compounds (small oxides, carbonyls, Cp compounds and three monofluorides), ωB97M-V is off by a mean of 0.22 eV (2.9%), which passes the limit of 5% that was set beforehand, as do its trends. It had no case like this one, so this counts as unchecked.", "On 36 measured adiabatic electron affinities of transition metals' compounds (mostly oxides and carbonyls, with only two halides), ωB97M-V is off by a mean of 0.20 eV (9.8%), which passes the limit of 12% that was set beforehand, as do its trends. It had no case like this one, so this counts as unchecked.", "On 14 measured vertical detachment energies (two thirds of them of metal halides' closed-shell anions), ωB97M-V is off by a mean of 0.13 eV (2.7%), but that is too few to judge. It gave no value for 1 more. Its mean signed error is -2.0%, and its largest is 0.22 eV. Its differences between related molecules are 17% off, and 5 of the 5 that are clearly not zero have the right sign. The other methods' mean errors are PBE0-D3(BJ) 11.1% on 14, r²SCAN-D4 15.0% on 14, B2GP-PLYP-D3(BJ) 5.4% on 14, CCSD(T) 1.2% on 14.", "On 16 measured thresholds of dissociative ionisation (of halomethanes, three hydrides and three carbonyls), ωB97M-V is off by a mean of 0.25 eV (2.1%), which passes the limit of 3% that was set beforehand, as do its trends. It had no case like this one, so this counts as unchecked.", "Vertical affinities and the other thresholds have no check of their own."], "check_of_the_search": "120 of these molecules, of up to 25 atoms, were drawn at random and calculated again from other starts, with twice the search. Of 63 main-group ones, 59 kept their ionisation energies and adiabatic affinity within 0.05 eV (about 0.5% of an ionisation energy), and in 1 a value changed by over 0.2 eV or only one search found the ion. Of 57 with a transition metal, 54 kept their ionisation energies and adiabatic affinity within 0.05 eV (about 0.5% of an ionisation energy), and in none a value changed by over 0.2 eV or only one search found the ion.", "check_in_a_second_code": "Psi4 1.11 repeated ωB97M-V's single points for 56 small molecules drawn at random, from its own first guess and with no search for the electronic state. Of 99 adiabatic ionisation energies and affinities, 88 agree within 0.02 eV (about 0.2% of an ionisation energy, or 1% of an affinity), and 9 differ by over 0.1 eV. In 8 of those Psi4's total energies are the higher, as they would be if it stopped in a higher state. The median difference is 0.3 meV. ", "ionisation": {"vertical_ionisation_energy": {"eV": {"ωB97M-V": 7.59, "PBE0-D3(BJ)": 7.29, "r²SCAN-D4": 7.08, "B2GP-PLYP-D3(BJ)": 7.49, "CCSD(T)": 7.57}, "agreement": "They agree on its sign, and span 0.51 eV (7% of ωB97M-V's).", "of_which_eV": {"spin–orbit": 0.0}}, "adiabatic_ionisation_energy": {"eV": {"ωB97M-V": 6.57, "PBE0-D3(BJ)": 6.46, "r²SCAN-D4": 6.33, "B2GP-PLYP-D3(BJ)": 6.51, "CCSD(T)": 6.58}, "agreement": "They agree on its sign, and span 0.25 eV (4% of ωB97M-V's).", "of_which_eV": {"zero-point": 0.02, "spin–orbit": -0.01}}, "the_ion's_relaxation_from_the_neutral's_structure_in_ωB97M-V_eV": -1.02, "the_orbital_that_is_emptied_in_ωB97M-V": {"percent_on": {"C 2p": 67, "La 5d": 14, "H 1s": 8}, "rms_radius_Å": 1.6, "without_that_electron_it_is_a": "doublet"}}, "attachment": {"adiabatic_electron_affinity": {"eV": {"ωB97M-V": 0.21, "PBE0-D3(BJ)": 0.33, "r²SCAN-D4": 0.35, "B2GP-PLYP-D3(BJ)": 0.33, "CCSD(T)": 0.41}, "agreement": "They agree on its sign, and span 0.20 eV (95% of ωB97M-V's).", "of_which_eV": {"zero-point": 0.02, "spin–orbit": 0.01}}, "anion's_vertical_detachment_energy": {"eV": {"ωB97M-V": 0.44, "PBE0-D3(BJ)": 0.59, "r²SCAN-D4": 0.56, "B2GP-PLYP-D3(BJ)": 0.55, "CCSD(T)": 0.6}, "agreement": "They agree on its sign, and span 0.16 eV (36% of ωB97M-V's).", "of_which_eV": {"spin–orbit": 0.0}}, "the_extra_electron's_orbital_in_the_relaxed_anion_in_ωB97M-V": {"percent_on": {"La 6s": 44, "La 5d": 20, "beyond the free atoms' filled and partly filled shells": 33}, "rms_radius_Å": 3.3, "without_that_electron_it_is_a": "singlet"}, "notes": ["At the neutral's structure, LaEt2(OH)⁻ isn't bound in these calculations, so no vertical affinity is given."]}, "breaking": {"a_threshold_is": "The least energy that an electron has to bring, for two parts at rest in their lowest forms. An ion can appear later than that, since no barrier or rate of breaking is calculated, and attachment happens only at the molecule's resonances, which aren't calculated either. A negative threshold means that the step gives out energy. To break a bond into neutrals or an ion pair, an electron usually has to excite the molecule first, which can take several eV more than the energy given. Only the breaks that are listed were calculated, and another, such as one within a ligand or the loss of H2 or HX, may need less.", "breaks": [{"parts": [{"species": "LaEt(OH)", "name": "ethyl(hydroxo)lanthanum", "spins": {"LaEt(OH)": "doublet", "LaEt(OH)⁺": "singlet", "LaEt(OH)⁻": "singlet"}, "in_ωB97M-V_eV": {"adiabatic ionisation energy, to LaEt(OH)⁺ (rearranged)": 4.7, "adiabatic electron affinity": 0.58}, "notes": ["LaEt(OH) has 1 further La–C contact at a bonding distance (2.85 Å).", "LaEt(OH)⁺ has 1 new La–H contact at a bonding distance (2.38 Å)."]}, {"species": "C2H5", "name": "ethyl radical", "spins": {"C2H5": "doublet", "C2H5⁺": "singlet", "C2H5⁻": "singlet"}, "in_ωB97M-V_eV": {"adiabatic ionisation energy": 7.99, "adiabatic electron affinity": -0.24}}], "thresholds": [{"bond dissociation energy at 0 K": "LaEt2(OH) → LaEt(OH) + C2H5", "eV": {"ωB97M-V": 2.63, "PBE0-D3(BJ)": 2.43, "r²SCAN-D4": 2.29, "B2GP-PLYP-D3(BJ)": 2.51, "CCSD(T)": 2.52}, "agreement": "They agree on its sign, and span 0.34 eV (13% of ωB97M-V's).", "of_which_eV": {"zero-point": -0.08, "spin–orbit": 0.0}}, {"dissociative ionisation": "e⁻ + LaEt2(OH) → LaEt(OH)⁺ (rearranged) + C2H5 + 2 e⁻", "eV": {"ωB97M-V": 7.32, "PBE0-D3(BJ)": 7.22, "r²SCAN-D4": 7.08, "B2GP-PLYP-D3(BJ)": 7.33, "CCSD(T)": 7.33}, "agreement": "They agree on its sign, and span 0.25 eV (3% of ωB97M-V's).", "of_which_eV": {"zero-point": -0.04, "spin–orbit": 0.0}, "dissociation_energy_of_LaEt2(OH)⁺_into_these_in_ωB97M-V_eV": 0.75}, {"dissociative ionisation": "e⁻ + LaEt2(OH) → LaEt(OH) + C2H5⁺ + 2 e⁻", "eV": {"ωB97M-V": 10.62, "PBE0-D3(BJ)": 10.6, "r²SCAN-D4": 10.57, "B2GP-PLYP-D3(BJ)": 10.6, "CCSD(T)": 10.61}, "agreement": "They agree on its sign, and span 0.05 eV (0% of ωB97M-V's).", "of_which_eV": {"zero-point": -0.04, "spin–orbit": 0.0}, "dissociation_energy_of_LaEt2(OH)⁺_into_these_in_ωB97M-V_eV": 4.05}, {"dissociative attachment": "e⁻ + LaEt2(OH) → LaEt(OH)⁻ + C2H5", "eV": {"ωB97M-V": 2.05, "PBE0-D3(BJ)": 1.93, "r²SCAN-D4": 1.92, "B2GP-PLYP-D3(BJ)": 1.92, "CCSD(T)": 1.76}, "agreement": "They agree on its sign, and span 0.29 eV (14% of ωB97M-V's).", "of_which_eV": {"zero-point": -0.1, "spin–orbit": 0.02}, "dissociation_energy_of_LaEt2(OH)⁻_into_these_in_ωB97M-V_eV": 2.26}, {"dissociative attachment": "e⁻ + LaEt2(OH) → LaEt(OH) + C2H5⁻", "eV": {"ωB97M-V": 2.87, "PBE0-D3(BJ)": 2.82, "r²SCAN-D4": 2.72, "B2GP-PLYP-D3(BJ)": 2.85, "CCSD(T)": 2.74}, "agreement": "They agree on its sign, and span 0.15 eV (5% of ωB97M-V's).", "of_which_eV": {"zero-point": -0.11, "spin–orbit": 0.0}, "dissociation_energy_of_LaEt2(OH)⁻_into_these_in_ωB97M-V_eV": 3.08}, {"ion pair": "e⁻ + LaEt2(OH) → LaEt(OH)⁺ (rearranged) + C2H5⁻ + e⁻", "eV": {"ωB97M-V": 7.57, "PBE0-D3(BJ)": 7.61, "r²SCAN-D4": 7.52, "B2GP-PLYP-D3(BJ)": 7.67, "CCSD(T)": 7.55}, "agreement": "They agree on its sign, and span 0.15 eV (2% of ωB97M-V's).", "of_which_eV": {"zero-point": -0.08, "spin–orbit": 0.0}}]}, {"parts": [{"species": "LaEt2", "name": "diethyllanthanum", "spins": {"LaEt2": "doublet", "LaEt2⁺": "singlet", "LaEt2⁻": "singlet"}, "in_ωB97M-V_eV": {"adiabatic ionisation energy": 4.55, "adiabatic electron affinity, to LaEt2⁻ (rearranged)": 0.6}, "notes": ["LaEt2 has 2 further La–C contacts at a bonding distance (2.89 Å) and 2 further La–H contacts at a bonding distance (2.51 Å).", "LaEt2⁻ has 1 stretched or broken La–H bond (3.63 Å)."]}, {"species": "OH", "name": "hydroxyl radical", "spins": {"OH": "doublet", "OH⁺": "triplet", "OH⁻": "singlet"}, "in_ωB97M-V_eV": {"adiabatic ionisation energy": 12.98, "adiabatic electron affinity": 1.7}}], "thresholds": [{"bond dissociation energy at 0 K": "LaEt2(OH) → LaEt2 + OH", "eV": {"ωB97M-V": 5.47, "PBE0-D3(BJ)": 5.18, "r²SCAN-D4": 5.19, "B2GP-PLYP-D3(BJ)": 5.36, "CCSD(T)": 5.38}, "agreement": "They agree on its sign, and span 0.29 eV (5% of ωB97M-V's).", "of_which_eV": {"zero-point": -0.1, "spin–orbit": 0.02}}, {"dissociative ionisation": "e⁻ + LaEt2(OH) → LaEt2⁺ + OH + 2 e⁻", "eV": {"ωB97M-V": 10.02, "PBE0-D3(BJ)": 9.81, "r²SCAN-D4": 9.83, "B2GP-PLYP-D3(BJ)": 10.0, "CCSD(T)": 10.04}, "agreement": "They agree on its sign, and span 0.23 eV (2% of ωB97M-V's).", "of_which_eV": {"zero-point": -0.07, "spin–orbit": 0.0}, "dissociation_energy_of_LaEt2(OH)⁺_into_these_in_ωB97M-V_eV": 3.45}, {"dissociative ionisation": "e⁻ + LaEt2(OH) → LaEt2 + OH⁺ + 2 e⁻", "eV": {"ωB97M-V": 18.45, "PBE0-D3(BJ)": 18.14, "r²SCAN-D4": 18.18, "B2GP-PLYP-D3(BJ)": 18.29, "CCSD(T)": 18.3}, "agreement": "They agree on its sign, and span 0.31 eV (2% of ωB97M-V's).", "of_which_eV": {"zero-point": -0.14, "spin–orbit": 0.02}, "dissociation_energy_of_LaEt2(OH)⁺_into_these_in_ωB97M-V_eV": 11.87}, {"dissociative attachment": "e⁻ + LaEt2(OH) → LaEt2⁻ (rearranged) + OH", "eV": {"ωB97M-V": 4.87, "PBE0-D3(BJ)": 4.67, "r²SCAN-D4": 4.66, "B2GP-PLYP-D3(BJ)": 4.76, "CCSD(T)": 4.58}, "agreement": "They agree on its sign, and span 0.29 eV (6% of ωB97M-V's).", "of_which_eV": {"zero-point": -0.14, "spin–orbit": 0.0}, "dissociation_energy_of_LaEt2(OH)⁻_into_these_in_ωB97M-V_eV": 5.08}, {"dissociative attachment": "e⁻ + LaEt2(OH) → LaEt2 + OH⁻", "eV": {"ωB97M-V": 3.77, "PBE0-D3(BJ)": 3.6, "r²SCAN-D4": 3.57, "B2GP-PLYP-D3(BJ)": 3.62, "CCSD(T)": 3.6}, "agreement": "They agree on its sign, and span 0.20 eV (5% of ωB97M-V's).", "of_which_eV": {"zero-point": -0.09, "spin–orbit": 0.02}, "dissociation_energy_of_LaEt2(OH)⁻_into_these_in_ωB97M-V_eV": 3.97}, {"ion pair": "e⁻ + LaEt2(OH) → LaEt2⁺ + OH⁻ + e⁻", "eV": {"ωB97M-V": 8.32, "PBE0-D3(BJ)": 8.23, "r²SCAN-D4": 8.21, "B2GP-PLYP-D3(BJ)": 8.26, "CCSD(T)": 8.26}, "agreement": "They agree on its sign, and span 0.11 eV (1% of ωB97M-V's).", "of_which_eV": {"zero-point": -0.07, "spin–orbit": 0.0}}]}], "notes": ["In ωB97M-V the lowest dissociative ionisation here is e⁻ + LaEt2(OH) → LaEt(OH)⁺ (rearranged) + C2H5 + 2 e⁻, at 7.32 eV. It's the lowest in the other methods too.", "Of the thresholds given, the lowest whose ion keeps its own bonds is e⁻ + LaEt2(OH) → LaEt2⁺ + OH + 2 e⁻, at 10.02 eV.", "In ωB97M-V the lowest dissociative attachment here is e⁻ + LaEt2(OH) → LaEt(OH)⁻ + C2H5, at 2.05 eV. It's the lowest in the other methods too."]}, "structures": [{"species": "LaEt2(OH)", "spin": "singlet", "in_ωB97X-D3(BJ)": {"parts": [{"part": "La", "count": 1, "Hirshfeld_charge_e": 0.85}, {"part": "Et", "count": 2, "distances_Å": {"La–C": 2.493}, "Hirshfeld_charge_e": -0.25}, {"part": "OH", "count": 1, "distances_Å": {"La–O": 2.187}, "Hirshfeld_charge_e": -0.36}], "angles_degrees": {"C–La–C": [112], "C–La–O": [119]}, "zero_point_energy_eV": 3.723, "atoms_Å": "La 0.000 0.000 0.000; C 0.252 -0.735 -2.811; C 1.300 0.134 -2.123; H -0.413 -1.318 -2.094; H -0.458 -0.141 -3.410; H 0.638 -1.538 -3.461; H 2.265 -0.399 -2.035; H 1.472 1.071 -2.674; C 0.047 -2.493 1.511; C 1.121 -1.428 1.708; H 0.402 -3.535 1.448; H -0.729 -2.458 2.294; H -0.538 -2.390 0.539; H 1.218 -1.145 2.767; H 2.105 -1.782 1.351; O -1.119 1.756 0.668; H -1.557 2.551 0.970"}}, {"species": "LaEt2(OH)⁺", "spin": "doublet", "⟨S²⟩_in_ωB97M-V": 0.75, "starts_relaxed": {"by the learned potential": 30, "by DFT": 3}, "in_ωB97X-D3(BJ)": {"parts": [{"part": "La", "count": 1, "Hirshfeld_charge_e": 1.02, "Hirshfeld_spin": 0.11}, {"part": "Et", "count": 1, "distances_Å": {"La–C": 2.865}, "Hirshfeld_charge_e": 0.32, "Hirshfeld_spin": 0.87}, {"part": "Et", "count": 1, "distances_Å": {"La–C": 2.407}, "Hirshfeld_charge_e": -0.09, "Hirshfeld_spin": 0.01}, {"part": "OH", "count": 1, "distances_Å": {"La–O": 2.1}, "Hirshfeld_charge_e": -0.26, "Hirshfeld_spin": 0.01}], "angles_degrees": {"C–La–C": [101], "C–La–O": [106, 113]}, "zero_point_energy_eV": 3.738, "atoms_Å": "La 0.000 0.000 0.000; C -0.873 -0.882 -2.642; C -1.982 -0.065 -2.067; H 0.002 -0.281 -2.944; H -0.553 -1.719 -1.986; H -1.221 -1.391 -3.563; H -2.170 0.949 -2.440; H -2.819 -0.566 -1.562; C 0.470 -1.929 2.027; C 0.088 -2.327 0.609; H -0.132 -2.402 2.818; H 1.533 -2.100 2.254; H 0.330 -0.819 2.264; H 0.846 -2.967 0.135; H -0.888 -2.841 0.569; O 1.922 0.477 -0.699; H 2.819 0.634 -1.002"}}, {"species": "LaEt2(OH)⁻", "spin": "doublet", "⟨S²⟩_in_ωB97M-V": 0.75, "starts_relaxed": {"by the learned potential": 30, "by DFT": 3}, "in_ωB97X-D3(BJ)": {"parts": [{"part": "La", "count": 1, "Hirshfeld_charge_e": 0.18, "Hirshfeld_spin": 0.91}, {"part": "Et", "count": 1, "distances_Å": {"La–C": 2.551}, "Hirshfeld_charge_e": -0.41, "Hirshfeld_spin": 0.06}, {"part": "Et", "count": 1, "distances_Å": {"La–C": 2.54}, "Hirshfeld_charge_e": -0.39, "Hirshfeld_spin": 0.02}, {"part": "OH", "count": 1, "distances_Å": {"La–O": 2.208}, "Hirshfeld_charge_e": -0.38, "Hirshfeld_spin": 0.01}], "angles_degrees": {"C–La–C": [104], "C–La–O": [105, 113]}, "zero_point_energy_eV": 3.702, "atoms_Å": "La 0.000 0.000 0.000; C 1.704 -1.364 -2.139; C 1.469 0.151 -2.080; H 2.467 -1.685 -1.406; H 0.786 -1.948 -1.889; H 2.021 -1.771 -3.121; H 2.427 0.701 -2.124; H 0.865 0.478 -2.951; C 2.558 -0.490 1.515; C 1.347 -1.431 1.609; H 3.551 -0.967 1.641; H 2.633 0.032 0.529; H 2.491 0.320 2.262; H 1.579 -2.415 1.153; H 1.064 -1.614 2.660; O -0.246 1.930 1.045; H -0.423 2.750 1.502"}}], "run_times": ["ωB97X-D3(BJ) relaxations of a neutral species, with its vibrations, and its single points in four functionals and with spin–orbit coupling, and its ions at that structure, its Hartree–Fock orbitals and its dipole in small fields, in PySCF, 2 runs (15 to 17 atoms): 643 to 1,377 s each on 8 vCPUs (AMD EPYC, Intel Xeon).", "CCSD(T) in a quadruple-zeta basis, in PySCF, 11 runs (15 to 17 atoms): 369 to 7,350 s each on 16 vCPUs (AMD EPYC, Intel Xeon).", "search over the ions' shapes, conformers and spins, with the learned potential OrbMol-v2, 4 runs (7 to 17 atoms): 40 to 123 s each on 4 vCPUs (AMD EPYC).", "ωB97X-D3(BJ) relaxations of a cation, with its vibrations, and its single points in four functionals and with spin–orbit coupling, in PySCF, 2 runs (15 to 17 atoms): 313 to 1,055 s each on 8 vCPUs (AMD EPYC, Intel Xeon).", "ωB97X-D3(BJ) relaxations of an anion, with its vibrations, and its single points in four functionals and with spin–orbit coupling, in PySCF, 2 runs (15 to 17 atoms): 1,192 to 1,241 s each on 8 vCPUs (AMD EPYC).", "search over shapes, conformers and spins, with the learned potential OrbMol-v2 (10 atoms): 29 s on 4 vCPUs (AMD EPYC).", "ωB97X-D3(BJ) relaxations of a neutral species, with its vibrations, and its single points in four functionals and with spin–orbit coupling, and its ions at that structure, its Hartree–Fock orbitals and its dipole in small fields, in PySCF, 3 runs (2 to 10 atoms): 21 to 1,070 s each on 4 vCPUs (AMD EPYC).", "CCSD(T) in a quadruple-zeta basis, in PySCF, 6 runs (10 atoms): 210 to 1,058 s each on 8 vCPUs (AMD EPYC, Intel Xeon).", "ωB97X-D3(BJ) relaxations of a cation, with its vibrations, and its single points in four functionals and with spin–orbit coupling, in PySCF, 3 runs (2 to 10 atoms): 16 to 591 s each on 4 vCPUs (AMD EPYC).", "ωB97X-D3(BJ) relaxations of an anion, with its vibrations, and its single points in four functionals and with spin–orbit coupling, in PySCF, 3 runs (2 to 10 atoms): 16 to 1,336 s each on 4 vCPUs (AMD EPYC, Intel Xeon).", "CCSD(T) in a quadruple-zeta basis, in PySCF, 6 runs (2 to 7 atoms): 8 to 39 s each on 4 vCPUs (AMD EPYC)."]}